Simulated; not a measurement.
{"formula": "Nb3Fe8Ir", "space_group": "R3m", "property": "Bader charges", "method": {"name": "r²SCAN, with Bader's analysis of the density", "program": "our DFT code", "known_error": "In our tests on over 100 crystals, our DFT code's and VASP's mean charges of an element differed by 0.01 e in the median, and by about 0.3 e at most, in perchlorates, where our DFT code's match a calculation with all the electrons."}, "notes": ["Sites are numbered by element in the order of the structure's list, and are given only where an element's atoms differ by 0.05 e or more.", "A Bader charge is not an oxidation state: in a salt it's usually smaller, and in an alloy it also counts how the atoms share the space.", "Our own script averages the atoms' charges, and gives any maximum of the density on a bond between two like atoms of a non-metal or metalloid to those atoms.", "Electrons between the atoms, as in an electride, count as an atom's unless the density has a maximum there.", "The values leave out spin–orbit coupling.", "The remaining notes are on the crystal's structure and ground state.", "r²SCAN puts the magnetic metals Cr, Fe and Co too low in energy beside many of their compounds, so one that has been made can seem unstable, most of all where that element is among its competing phases.", "r²SCAN can give a metal moments that are too large, or that the real one lacks, and can choose the wrong order."], "values": {"mean_charges_e": {"Nb": 1.02, "Fe": -0.23, "Ir": -1.21}, "charges_of_unlike_sites_e": {"Nb1": 1.17, "Nb2": 0.9, "Nb3": 1.0, "Fe1": -0.03, "Fe2": -0.39, "Fe3": -0.29, "Fe4": -0.19}, "mean_basin_volumes_Å3": {"Nb": 14.2, "Fe": 12.1, "Ir": 20.1}}, "structure": {"cell": {"a": 4.824, "c": 23.741}, "sites": [["Nb", "3a", 0, 0, 0], ["Nb", "3a", 0, 0, 0.128], ["Nb", "3a", 0, 0, 0.5092], ["Fe", "3a", 0, 0, 0.3164], ["Fe", "3a", 0, 0, 0.8161], ["Fe", "9b", 0.166, 0.834, 0.3997], ["Fe", "9b", 0.1671, 0.8329, 0.8999], ["Ir", "3a", 0, 0, 0.6306]], "relaxed_in": "r²SCAN", "starting_structure": "a calculated one from the Open Quantum Materials Database"}, "ground_state": {"method": "r²SCAN", "program": "our DFT code", "energy_above_hull_meV_per_atom": 83, "magnetic_order": "ferrimagnetic"}, "run_times": {"this_property": ["Our DFT code, r²SCAN single point with Bader charges (12 atoms, 784 k-points, spin-polarised): 61 s on 16 vCPUs (AMD EPYC)."]}}